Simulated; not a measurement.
{"material": "amorphous Hf₄₅Mg₃₉Zr₁₆ oxynitride with 7% N", "nominal_atomic_percent": {"Hf": 17.61, "Mg": 15.26, "N": 4.26, "O": 56.61, "Zr": 6.26}, "how_its_cells_were_made": "The learned potential PET-MAD-S 1.6 cooled 6 melts of about 98 atoms (starting temperature 4100 to 4400 K) at 91 to 830 K/ps, with its pressure corrected to DFT's, to 45% of their starting temperature, and then to 300 K in a few ps. VASP, in r²SCAN+rVV10 without spin, then relaxed each glass's atoms and volume at 0 K. Springs kept the hot anions from pairing. So fast a quench leaves more disorder than a real glass has, and the composition may really crystallise or unmix.", "cell": "Number 1 of 6. One cell's values scatter about the glass's.", "atoms_in_the_cell": {"Hf": 17, "Mg": 15, "N": 4, "O": 55, "Zr": 6}, "structure": {"method": "A learned potential's quench, last relaxed in r²SCAN+rVV10 by our DFT code.", "cubic_cell_side_angstrom": 10.566, "positions_angstrom": {"Hf": [[9.16, 3.88, 8.98], [2.37, 2.26, 5.48], [9.81, 9.65, 1.76], [5.16, 2.33, 3.84], [3.34, 6.0, 2.31], [4.24, 2.72, 8.36], [3.12, 10.35, 3.18], [7.52, 6.8, 9.57], [1.64, 7.77, 10.18], [1.83, 5.02, 8.55], [8.54, 8.17, 4.34], [1.15, 8.05, 3.8], [6.2, 8.73, 1.74], [3.57, 2.89, 0.89], [9.85, 6.74, 7.14], [0.39, 2.34, 2.96], [4.61, 7.71, 7.57]], "Mg": [[5.96, 5.72, 3.26], [0.52, 4.73, 0.86], [4.29, 5.86, 10.28], [4.15, 10.54, 9.88], [7.73, 0.54, 4.06], [4.94, 8.14, 4.49], [10.08, 3.15, 6.15], [4.17, 4.95, 5.67], [10.18, 10.5, 5.69], [6.98, 1.68, 7.02], [0.97, 1.83, 10.51], [0.15, 5.26, 4.28], [7.36, 8.9, 7.04], [8.8, 6.3, 1.61], [4.61, 0.05, 6.44]], "N": [[8.04, 2.73, 10.26], [4.59, 4.41, 1.81], [8.37, 3.1, 7.24], [2.11, 6.04, 0.57]], "O": [[3.32, 9.33, 7.32], [6.34, 4.19, 4.55], [0.7, 1.4, 6.46], [2.92, 1.55, 9.88], [2.56, 9.45, 9.72], [2.81, 8.83, 4.53], [7.64, 7.65, 0.76], [9.21, 1.92, 4.02], [0.75, 6.87, 8.61], [5.58, 8.91, 6.17], [1.65, 1.12, 3.86], [5.73, 10.16, 0.39], [10.3, 9.58, 3.95], [7.44, 5.04, 2.19], [0.33, 0.67, 9.18], [10.52, 7.13, 5.27], [0.14, 4.84, 7.27], [4.29, 6.31, 4.12], [3.44, 4.12, 9.64], [4.01, 1.47, 2.25], [1.7, 9.13, 2.13], [6.76, 7.52, 3.53], [0.23, 9.4, 7.3], [8.74, 8.03, 8.39], [8.05, 7.16, 6.04], [6.17, 5.35, 9.98], [6.8, 2.41, 2.52], [6.38, 1.39, 5.16], [3.28, 6.68, 8.74], [1.62, 6.15, 3.39], [7.94, 9.68, 2.72], [0.57, 3.69, 9.63], [2.86, 4.02, 7.08], [8.52, 10.39, 0.21], [9.15, 5.49, 10.45], [8.31, 9.83, 5.51], [1.62, 3.09, 1.47], [8.26, 5.56, 8.05], [9.76, 7.53, 2.7], [9.96, 4.24, 2.54], [7.89, 0.13, 8.21], [10.43, 8.64, 0.07], [4.71, 7.25, 1.39], [4.96, 9.56, 3.09], [3.19, 1.43, 7.19], [5.43, 0.89, 8.33], [5.36, 2.43, 10.38], [0.03, 0.93, 1.57], [6.07, 8.04, 8.81], [5.37, 6.07, 6.72], [0.88, 3.48, 4.71], [8.9, 4.7, 5.1], [3.69, 3.48, 4.53], [3.89, 0.89, 4.8], [5.66, 3.41, 7.17]], "Zr": [[6.63, 3.83, 0.7], [1.81, 10.56, 7.92], [8.15, 3.65, 3.54], [7.18, 4.71, 6.48], [9.54, 9.81, 9.08], [6.99, 0.92, 9.94]]}}, "density": {"method": "The volume that VASP's r²SCAN+rVV10 gave after the learned potential's quench.", "known_error": "It was 4% from the measured density (root mean square) in 45 oxide glasses and dense films.", "g_per_cm3": 6.87}, "thermal_conductivity": {"method": "Calculated by the harmonic theory of Allen and Feldman, in r²SCAN+rVV10 without spin, by our plane-wave PAW DFT code. That relaxed the cell's atoms again at its volume, to 0.003 eV/Å, and found its force constants by perturbation theory, at 500 eV and Γ. They were interpolated to 4×4×4 wavevectors, with the long-ranged forces of the Born charges. A mode's diffusivity sums its couplings to the others by the heat flux, and we gave that sum's delta function a Gaussian's standard deviation of 1.2 meV, which is four spacings of the lower half of the modes. The modes have Bose–Einstein statistics, and the structure is frozen at every temperature. Anharmonicity, the long free paths of sound waves, any electrons' heat and a film's interfaces are left out.", "known_error": "It usually reads low, and it failed its check on films. For about 55 bulk oxide glasses at room temperature, it gave a median 0.8 of the measured value, and 0.65 to 1.1 for eight in ten. About a quarter of those were measured as diffusivities, which we multiplied by our own heat capacities. For 19 oxide and nitride films the median was 0.8 too, but that range was 0.5 to 1.6, and it predicted the changes between one laboratory's films no better than assuming none. In–Zn and In–Ga–Zn oxides read 0.45 to 0.75, and no oxide of Hf or Zr could be checked. Other temperatures are nearly unchecked, and the cold values can be much lower still, as Si₃N₄'s was at 100 K.", "cautions": ["Some of these results are doubtful; see the notes after them."], "at_300_k_w_per_m_k": 0.878, "along_x_y_and_z_at_300_k_w_per_m_k": [0.96, 0.846, 0.828], "by_temperature_w_per_m_k": {"100 K": 0.41, "150 K": 0.585, "200 K": 0.716, "250 K": 0.811, "300 K": 0.878, "400 K": 0.961, "500 K": 1.01, "600 K": 1.03}, "notes_on_the_results": {"cautions": ["In this cell, the Bragg reflections are near or over our limit for a glass, so there may be some crystalline order."]}}, "dielectric_response": {"method": "Perturbation theory in r²SCAN+rVV10 by our DFT code, on a shifted 2×2×2 mesh, with the ions' part from the harmonic modes at Γ. One soft mode can dominate that part in a cell.", "known_error": "These weren't themselves checked against measurements. In 356 oxide cells both constants were a median 2% above those of a method in VASP, whose static constant erred by about 25% against measured oxides. That one was 1.6 to 1.8 times too high for five of nine films with much La or Zr, and only 0.4 to 0.6 of the four highest measured constants, those of Nb₂O₅, SrTa₂O₆, LaLuO₃ and a bismuth borate.", "electronic_dielectric_constant": 4.13, "static_dielectric_constant": 19.5, "mean_born_charges_e": {"Hf": 4.77, "Mg": 2.13, "N": -2.94, "O": -2.37, "Zr": 4.88}}, "notes_on_the_results": {"remarks": ["1 of the 6 melts showed Bragg peaks at first, and ended amorphous only when cooled again, faster."]}, "run_times": ["r²SCAN+rVV10 relaxation, perturbation theory with a field and Allen–Feldman sums in our DFT code (97 atoms): 532 s on 16 vCPUs (AMD EPYC)."]}